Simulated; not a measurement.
{"formula": "BaLa2S4", "space_group": "I-42d", "property": "large polarons", "method": {"name": "r²SCAN+rVV10, by Fröhlich's model and Feynman's solution of it, from the band masses, the Born charges and the vibrations at Γ, with the response to a field in r²SCAN", "program": "dft", "known_error": "In our tests on six simple semiconductors and halides, the electrons' coupling lay within 20% of the value that follows from measurements in five (listed by Devreese, arXiv:cond-mat/0004497) and was half of it in CuCl (whose measured phonon we took from memory), and holes, edges of d or f bands and compounds of Pb, Bi or Po weren't tested."}, "notes": ["Masses are in electron masses, at the polar phonons' energy from each band edge, and α is the Fröhlich coupling. The model leaves out short-range forces, which can trap a carrier whatever its α.", "Here k is in the reciprocal vectors of the cell that is given.", "The remaining notes are on the crystal's structure and ground state.", "The gap in r²SCAN+rVV10 is typically 20 to 30% too narrow, by our tests."], "structure": {"cell": {"a": 8.939, "c": 8.878}, "sites": [["Ba", "4a", 0, 0, 0], ["La", "8d", 0.3734, 0.25, 0.125], ["S", "16e", 0.0774, 0.1692, 0.3119]], "relaxed_in": "r²SCAN+rVV10", "starting_structure": "a calculated one from the Materials Project"}, "values": {"electron_frohlich_coupling": 1.65, "electron_polaron_binding_meV": 57, "electron_polaron_mass_m_e": 0.87, "hole_frohlich_coupling": null, "hole_polaron_binding_meV": null, "hole_polaron_mass_m_e": null, "mean_longitudinal_polar_phonon_meV": 34}, "ground_state": {"method": "r²SCAN+rVV10", "program": "dft", "energy_above_hull_meV_per_atom": 0, "magnetic_order": "none"}, "notes_on_the_results": {"notes": ["ε∞ is 6.58 and ε₀ is 19.8, and 1/ε∞ − 1/ε₀, as a mean over directions, is 0.101. The longitudinal polar modes that screen most lie at about 35 meV.", "Electrons, at Γ: the conductivity mass is 0.63, and α uses ⟨√m⟩² = 0.65. Summed over the polar modes, α is 1.65, and with a mean phonon of 34 meV the length √(ħ/2mω) is 13.2 Å. The polaron is bound by 56.7 meV, and its mass is 0.87.", "Holes, at the zone-boundary point k = (1, 0, 0): the conductivity mass is 1.1, and α uses ⟨√m⟩² = 1.2, over 2 bands. Summed over the polar modes, α is 2.22, and with a mean phonon of 34 meV the length √(ħ/2mω) is 9.8 Å. The polaron is bound by 77.3 meV, and its mass is 1.8. With the band's anisotropy, the coupling is taken to add to the polaron's mass as α = 2.45 would in a round band. The bands' mixing, which is left out, would make the polaron heavier. By direction and band, the masses run from about 0.65 to 3.1 or more, so one mass stands for them only roughly. None of these numbers for the holes counts as a value, since in r²SCAN+rVV10 another valley at Γ, or a flat stretch of the band, lies within 0.05 eV of their edge, and the model leaves that out."]}, "run_times": {"this_property": ["r²SCAN+rVV10 finite-difference Γ-point phonons with their ground state (14 atoms, 45 k-points): 93 s on 16 vCPUs (Intel Xeon).", "r²SCAN DFPT permittivity and Born charges with their ground state (14 atoms, 45 k-points, further k-points of its own for the field's response): 20 s on 16 vCPUs (Intel Xeon).", "r²SCAN+rVV10 single point with band energies, 2 runs (14 atoms, 3×3×3 k-mesh, bands at 49 k-points): 14 to 21 s each on 16 vCPUs (Intel Xeon).", "r²SCAN+rVV10 single point with band energies, 3 runs (14 atoms, 3×3×3 k-mesh): from 8 s (bands at 3 k-points) to 17 s (bands at 7 k-points) on 4 vCPUs (Intel Xeon), summing to 36 s.", "Together these used 42 vCPU-minutes."]}}